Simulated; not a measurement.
{"formula": "Y2Zr3Ga4", "space_group": "P2_1/c", "property": "Bader charges", "method": {"name": "r²SCAN, with Bader's analysis of the density", "program": "our DFT code", "known_error": "In our tests on over 100 crystals, our DFT code's and VASP's mean charges of an element differed by 0.01 e in the median, and by about 0.3 e at most, in perchlorates, where our DFT code's match a calculation with all the electrons."}, "notes": ["Sites are numbered by element in the order of the structure's list, and are given only where an element's atoms differ by 0.05 e or more.", "A Bader charge is not an oxidation state: in a salt it's usually smaller, and in an alloy it also counts how the atoms share the space.", "Our own script averages the atoms' charges, and gives any maximum of the density on a bond between two like atoms of a non-metal or metalloid to those atoms.", "Electrons between the atoms, as in an electride, count as an atom's unless the density has a maximum there.", "The remaining notes are on the crystal's structure and ground state.", "r²SCAN can give a metal moments that are too large, or that the real one lacks, and can choose the wrong order."], "values": {"mean_charges_e": {"Y": 1.59, "Zr": 1.19, "Ga": -1.69}, "charges_of_unlike_sites_e": {"Zr1": 1.12, "Zr2": 1.23}, "mean_basin_volumes_Å3": {"Y": 17.2, "Zr": 17.7, "Ga": 27.0}}, "structure": {"cell": {"a": 7.515, "b": 7.54, "c": 7.25, "beta": 107.69}, "sites": [["Y", "4e", 0.3085, 0.1736, 0.4288], ["Zr", "2a", 0, 0, 0], ["Zr", "4e", 0.2504, 0.6808, 0.2514], ["Ga", "4e", 0.006, 0.1212, 0.627], ["Ga", "4e", 0.4209, 0.5352, 0.6334]], "relaxed_in": "r²SCAN", "starting_structure": "a calculated one from the Alexandria database"}, "ground_state": {"method": "r²SCAN", "program": "our DFT code", "energy_above_hull_meV_per_atom": 6, "magnetic_order": "ferromagnetic"}, "run_times": {"this_property": ["Our DFT code, r²SCAN single point with Bader charges (18 atoms, 240 k-points, spin-polarised): 2.5 min on 16 vCPUs (Intel Xeon)."]}}